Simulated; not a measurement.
{"formula": "BaCuPuS3", "space_group": "Cmcm", "property": "orbital make-up of the electronic states", "method": {"name": "r²SCAN, with Löwdin's projections of the states", "program": "our DFT code", "known_error": "In our tests on 61 crystals, our DFT code and VASP agreed within 0.05 eV on a centre and 1 point on a share nine times in ten, but another choice of orbitals often changes a share by 10 to 60% of itself, and typically moves a centre by 0.1 eV, or by 0.3 for an early metal's d and 0.7 for a metal's p."}, "notes": ["Our DFT code projects the states on free atoms' orbitals, made orthogonal by Löwdin's method, and our own script averages over energy, so counts and shares are approximate.", "A shell's centre is the mean energy of the middle 80% of its filled states, over all its element's atoms, and its marks are the means around their 10% and 90% points. Its count includes its share of the bonds, so a formally empty shell has one too.", "Energies are from the valence-band top, and states are counted down to −12 eV, or −17 for Ba 5p, Pu 6d and S 3p. A shell may have gaps between its marks, so its centre is a mean and needn't be a level. Weight in a distant band can pull a mark far out, and the centre too.", "In reality the 5f states of Pu are much changed by spin–orbit coupling and by correlation, which are left out, so their figures are only a rough guide.", "The shares of the highest filled and the lowest empty state are means over any states that are degenerate with them. Those within 0.3 eV can differ, since a flatter band nearby can outweigh that state.", "The rest of the states lies in shells that aren't named, such as most elements' outer s, or in no orbital, as between the atoms. Most metals' empty p shells aren't projected on, so their neighbours' counts and shares take in part of that weight.", "The empty d shell of Ba is projected on for the shares, and not for the counts.", "The d shells of Ba and Pu are wide enough to take in part of the neighbours' states, so their weight in the filled states can be too high.", "These states are calculated without spin–orbit coupling, which would split Ba 5p.", "The remaining notes are on the crystal's structure and ground state.", "A partly filled 5f shell has several states in r²SCAN, and a calculation can end in one that is up to 0.1 eV per atom above the lowest, with another gap and another ranking of the magnetic orders.", "r²SCAN puts the filled 5f levels of plutonium too high and the empty ones too low, so the real gap may be much wider than r²SCAN's.", "With spin–orbit coupling a gap in r²SCAN is usually too narrow, so it needn't be nearer the real one than the gap without.", "r²SCAN can choose the wrong magnetic order, or give one to a crystal that really has none."], "caution": "The crystal's structure or ground state is in some doubt; see the notes after the results.", "structure": {"cell": {"a": 4.07, "b": 13.524, "c": 10.469}, "sites": [["Ba", "4c", 0, 0.2556, 0.25], ["Cu", "4c", 0, 0.5323, 0.25], ["Pu", "4a", 0, 0, 0], ["S", "4c", 0, 0.9335, 0.25], ["S", "8f", 0, 0.3679, 0.5696]], "relaxed_in": "r²SCAN", "starting_structure": "a calculated one from the Alexandria database"}, "values": {"filled_shells": {"Ba 5p": {"electrons_per_atom": 6.0, "centre_eV": -13.76, "lower_mark_eV": -14.5, "upper_mark_eV": -12.7}, "Cu 3d": {"electrons_per_atom": 9.7, "centre_eV": -2.69, "lower_mark_eV": -4.2, "upper_mark_eV": -1.6}, "Pu 6d": {"electrons_per_atom": 2.2, "centre_eV": null, "lower_mark_eV": null, "upper_mark_eV": -2.0}, "Pu 5f": {"electrons_per_atom": 5.4, "centre_eV": -0.89, "lower_mark_eV": -2.4, "upper_mark_eV": -0.3}, "S 3p": {"electrons_per_atom": 4.9, "centre_eV": -3.63, "lower_mark_eV": -5.1, "upper_mark_eV": -1.7}}, "shares_within_0.3_eV_of_the_valence_band_top_percent": {"Pu 5f": 67, "S 3p": 21, "Cu 3d": 7, "Pu 6d": 1, "Ba 5d": 1, "the rest": 2}, "shares_within_0.3_eV_of_the_conduction_band_bottom_percent": {"Pu 5f": 82, "S 3p": 5, "Pu 6d": 4, "Ba 5d": 4, "Cu 3d": 2, "the rest": 2}, "shares_of_the_highest_filled_state_percent": {"Pu 5f": 48, "S 3p": 38, "Cu 3d": 10, "Ba 5d": 2, "the rest": 3}, "shares_of_the_lowest_empty_state_percent": {"Pu 6d": 43, "Ba 5d": 37, "Cu 3d": 7, "S 3p": 6, "the rest": 7}, "other_spins_edge_below_the_valence_band_top_eV": 1.16, "other_spins_edge_above_the_conduction_band_bottom_eV": 0.37, "top_and_bottom_have_opposite_spins": false}, "ground_state": {"method": "r²SCAN", "program": "our DFT code", "energy_above_hull_meV_per_atom": 0, "magnetic_order": "ferromagnetic", "kind_of_order_is_decided_in_this_method": false}, "notes_on_the_results": {"notes": ["Part of Pu 6d lies far down, among the s bands, which pull its lower mark down to −13.6 eV, and can pull its centre too, which comes out at −5.66 eV, so neither is given as a value.", "The highest energy at which Ba 5p holds most of the states is −13.46 eV, with no empty range between that and the next filled states.", "The remaining notes are on the crystal's structure and ground state.", "The ground state's moments on plutonium are the spins alone, without the orbital moments that spin–orbit coupling brings. The real moments on plutonium, and their order, may be quite different, or they may vanish.", "The magnetic order is undecided, since the lowest states are too close to rank with confidence.", "The gap depends on the order: in r²SCAN and on the same k-points, another state, with opposed spins and no net moment, has a gap that is 0.06 eV wider."]}, "run_times": {"this_property": ["Our DFT code, r²SCAN single point with density of states, 2 runs (12 atoms, 192 k-points, 1,176-point k-mesh for the density of states, spin-polarised): 2.4 to 2.9 min each on 16 vCPUs (Intel Xeon).", "Of these, the runs added for the analysis of the shells (methods run: r²SCAN) used 46 vCPU-minutes.", "Of these, the runs added for the analysis of the band edges (methods run: r²SCAN) used 38 vCPU-minutes.", "A calculation may also rest on runs that weren't added for it."]}}